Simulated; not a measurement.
{"formula": "Sr2ZnSn2OS6", "space_group": "P-42_1m", "property": "relaxed structure and ground state", "method": {"name": "SCAN", "program": "VASP 6.6.1", "in_general": "The crystal is relaxed with density functional theory in VASP, a plane-wave PAW code, using SCAN, a meta-GGA functional, with spin. DFT starts from a learned potential's guess (PET-MAD or PET-OMat) where that lies near the starting structure, and from the starting structure too where the guess goes far. A few collinear magnetic orders are tried wherever a moment survives, and the relaxation keeps the starting symmetry unless such an order lowers it. All this is at 0 K, for perfectly ordered crystals, without zero-point energy, spin–orbit coupling, a Hubbard U or long-range dispersion forces. VASP gives the energies, forces and stresses, and our own optimiser moves the atoms and the cell, with the stress corrected for the finite cutoff."}, "values": {"volume_Å3_per_atom": 24.63, "density_g_per_cm3": 3.86, "formation_energy_eV_per_atom": -1.38, "band_gap_eV": 2.41, "least_direct_gap_eV": 2.45, "magnetic_order": "none"}, "structure": {"cell": {"a": 9.659, "c": 6.335}, "sites": [["Sr", "4e", 0.1563, 0.6563, 0.4899], ["Zn", "2a", 0, 0, 0], ["Sn", "4e", 0.3663, 0.8663, 0.9301], ["O", "2c", 0, 0.5, 0.2129], ["S", "4e", 0.3662, 0.8662, 0.2978], ["S", "8f", 0.0634, 0.1628, 0.2505]], "relaxed_in": "SCAN", "starting_structure": "a measured one from the Crystallography Open Database", "before_relaxation": {"space_group": "P-42_1m", "cell": {"a": 9.664, "c": 6.33}, "sites": [["Sr", "4e", 0.1571, 0.6571, 0.4916], ["Zn", "2a", 0, 0, 0], ["Sn", "4e", 0.3664, 0.8664, 0.9294], ["O", "2c", 0, 0.5, 0.2106], ["S", "4e", 0.366, 0.866, 0.296], ["S", "8f", 0.0637, 0.1642, 0.2521]]}}, "measured": ["The calculation began from the structure of COD 1566786 (Cheng et al., Chemical Science, 2022, doi:10.1039/D2SC00099G)."], "notes_on_the_results": {"notes": ["Relaxed Sr₂ZnSn₂OS₆: space group P-42_1m, 24 atoms in the primitive cell, 24.63 Å³ per atom, 3.86 g/cm³", "Neighbours: Sr has 1 O at 2.76 Å and 7 S at 3.11 to 3.17 Å. Zn has 4 S at 2.32 Å [ZnS₄ tetrahedron, angles 94 to 118°]. Sn has 1 O at 2.04 Å and 3 S (1 at 2.33 and 2 at 2.37 Å) [SnOS₃ tetrahedron, angles 97 to 119°]. O has 2 Sn at 2.04 Å (127° apart) and 2 Sr at 2.76 Å. S1 has 1 Sn at 2.33 Å and 3 Sr (1 at 3.11 and 2 at 3.12 Å). S2 has 1 Zn at 2.32 Å, 1 Sn at 2.37 Å (Zn–S–Sn 108°) and 2 Sr at 3.14 and 3.17 Å. The shortest Sn–Sn distance is 3.65 Å, Zn–Sn 3.79 Å and Sr–Sn 3.87 Å.", "Formation energy: −1.380 eV per atom, from fcc Sr (space group Fm-3m, ferromagnetic in SCAN, unlike the real metal), hcp Zn (space group P6_3/mmc), grey Sn (space group Fd-3m), O₂ molecules and orthorhombic S₈ (space group Fddd).", "Magnetism: no moments survive from a start with parallel spins.", "Band gap (SCAN): 2.41 eV, indirect, from M to Γ. The least direct gap is 2.45 eV, at Γ."]}, "run_times": {"this_calculation": ["The learned potential PET-MAD, first guess at the structure, which DFT may not use (24 atoms): 14 s on 4 vCPUs (AMD EPYC).", "VASP, SCAN single point (24 atoms, 8 k-points, spin-polarised, light settings): 58 min on 4 vCPUs (Intel Xeon).", "VASP, SCAN single point (24 atoms, 45 k-points): 14 min on 16 vCPUs (Intel Xeon).", "The learned potential PET-OMat, finite-difference Hessian to precondition DFT's relaxation (24 atoms): 13 s on 4 vCPUs (AMD EPYC).", "VASP, SCAN relaxation (24 atoms, 8 k-points, 4 steps): 37 min on 16 vCPUs (Intel Xeon).", "VASP, SCAN single point with band energies (24 atoms, 16 k-points, bands at 50 k-points): 22 min on 16 vCPUs (AMD EPYC).", "Together these used 23 vCPU-hours."]}}